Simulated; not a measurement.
{"formula": "CaMnN2", "space_group": "Pnma", "property": "magnetic ground state among collinear orders", "method": {"name": "r²SCAN", "program": "dft", "known_error": "On metals of V to Ni other than oxides and halides in our tests, it told rightly whether a magnet has a net moment or is an antiferromagnet in 82 of 96, made strong magnets' net moments 14% too large on average, and gave moments to 13 of 22 that have no magnetic order. Its competing phases and elements may have used one too. Put on one zero, their energies agreed within 0.13 meV per atom in nine of ten, but about one magnetic run in fifty ended in another state."}, "notes": ["The moments are spins alone, and a site's is that within a sphere whose radius is about 0.4 of its atom's shortest bond.", "A label such as N2 counts that element's sites, in the structure's order.", "r²SCAN can give a metal moments that are too large, or that the real one lacks, and can choose the wrong order."], "caution": "Some of these results are doubtful; see the notes after them.", "values": {"magnetic_order": "antiferromagnetic", "kind_of_order_is_decided_in_this_method": true, "net_moment_μB_per_formula_unit": 0.0, "site_moments_μB": {"Mn": [1.62, -1.62], "N2": [0.05, -0.05]}, "list_of_orders": [{"order": "the ground state's order (spins opposed in all of the Mn–Mn pairs at 2.49 Å, all at 4.74 Å, none at 5.15 Å and all at 5.17 Å)", "energy_meV_per_magnetic_atom": -160}, {"order": "spins opposed in all of the Mn–Mn pairs at 2.49 Å, all at 4.74 Å, all at 5.15 Å and all at 5.17 Å", "energy_meV_per_magnetic_atom": -148}, {"order": "spins opposed in all of the Mn–Mn pairs at 2.49 Å, none at 4.74 Å, half at 5.15 Å and all at 5.17 Å", "energy_meV_per_magnetic_atom": -144}, {"order": "spins opposed in none of the Mn–Mn pairs at 2.49 Å, all at 4.74 Å, half at 5.15 Å and none at 5.17 Å", "energy_meV_per_magnetic_atom": -8.9}, {"order": "parallel spins", "energy_meV_per_magnetic_atom": 0}]}, "structure": {"cell": {"a": 5.586, "b": 3.202, "c": 11.373}, "sites": [["Ca", "4c", 0.0604, 0.25, 0.1605], ["Mn", "4c", 0.38, 0.25, 0.9401], ["N", "4c", 0.2133, 0.25, 0.5182], ["N", "4c", 0.2693, 0.25, 0.8025]], "relaxed_in": "r²SCAN", "starting_structure": "a calculated one from the Alexandria database"}, "ground_state": {"method": "r²SCAN", "program": "dft", "energy_above_hull_meV_per_atom": 104}, "notes_on_the_results": {"notes": ["By their coarse meshes of k-points, the list's energies can be several meV off.", "Another structure of this formula, one built by analogy with a form of MgMnN₂, in space group R-3m, lies 86 meV per atom below the crystal.", "Spins are opposed in all of the Mn–Mn pairs at 2.49 Å and in none at 3.20 Å. The spins form (001) layers 1.4 to 4.3 Å apart, two up and two down.", "This is the lowest state found from 26 collinear starts. The list's distances and energies, per Mn, are from rougher runs with fewer k-points, on one structure close to the final one. With the two compared states relaxed and with the full k-points, this state lies 87 meV per Mn below parallel spins. The list leaves out further states, from −0.8 up.", "Without a U, r²SCAN may turn an insulating nitride with moments into a metal: in our tests HSE06 opened a gap of over 0.3 eV in 12 of 40 such metals."]}}